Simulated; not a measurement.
{"formula": "Sc2Pt3Al5", "space_group": "Cmc2_1", "property": "orbital make-up of the electronic states", "method": {"name": "r²SCAN, with Löwdin's projections of the states", "program": "our DFT code", "known_error": "In our tests on 61 crystals, our DFT code and VASP agreed within 0.05 eV on a centre and 1 point on a share nine times in ten, but another choice of orbitals often changes a share by 10 to 60% of itself, and typically moves a centre by 0.1 eV, or by 0.3 for an early metal's d and 0.7 for a metal's p."}, "notes": ["Our DFT code projects the states on free atoms' orbitals, made orthogonal by Löwdin's method, and our own script averages over energy, so counts and shares are approximate.", "A shell's centre is the mean energy of the middle 80% of its filled states, over all its element's atoms, and its marks are the means around their 10% and 90% points. Its count includes its share of the bonds, so a formally empty shell has one too.", "Energies are from the Fermi level, and states are counted down to −12 eV, or −17 for Sc 3d and Al 3p. A shell may have gaps between its marks, so its centre is a mean and needn't be a level. Weight in a distant band can pull a mark far out, and the centre too.", "Densities of states are of both spins, and are converged to about 5%, except beside narrow peaks and in dips. Those at the Fermi level are averaged over about 0.1 eV, so beside a steep edge they take in its tail.", "The rest of the states lies in shells that aren't named, such as most elements' outer s, or in no orbital, as between the atoms. Most metals' empty p shells aren't projected on, so their neighbours' counts and shares take in part of that weight.", "The d shell of Sc is wide enough to take in part of the neighbours' states, so its weight in the filled states and at the Fermi level can be too high.", "These states are calculated without spin–orbit coupling, which would split Pt 5d."], "values": {"filled_shells": {"Sc 3d": {"electrons_per_atom": 1.8, "centre_eV": -2.14, "lower_mark_eV": -5.8, "upper_mark_eV": -0.2}, "Pt 5d": {"electrons_per_atom": 9.0, "centre_eV": -4.24, "lower_mark_eV": -5.7, "upper_mark_eV": -2.7}, "Al 3p": {"electrons_per_atom": 2.3, "centre_eV": -3.58, "lower_mark_eV": -7.5, "upper_mark_eV": -0.5}}, "states_at_the_fermi_level_per_eV_per_atom": 0.42, "mean_states_per_eV_per_atom_in_ranges_from_the_fermi_level": {"−1.5 to 0 eV": 0.48, "−0.3 to 0 eV": 0.45, "0 to 0.3 eV": 0.46, "0 to 1.5 eV": 0.33}, "shares_at_the_fermi_level_percent": {"Sc 3d": 37, "Al 3p": 37, "Pt 5d": 12, "the rest": 14}, "states_at_the_fermi_level_per_eV_per_atom_of_its_element": {"Sc 3d": 0.79, "Pt 5d": 0.17, "Al 3p": 0.31}}, "structure": {"cell": {"a": 4.211, "b": 24.535, "c": 6.531}, "sites": [["Sc", "4a", 0, 0.0186, 0], ["Sc", "4a", 0, 0.3258, 0.0447], ["Pt", "4a", 0, 0.1068, 0.7495], ["Pt", "4a", 0, 0.274, 0.5634], ["Pt", "4a", 0, 0.4522, 0.7779], ["Al", "4a", 0, 0.0998, 0.3596], ["Al", "4a", 0, 0.206, 0.8533], ["Al", "4a", 0, 0.2111, 0.2653], ["Al", "4a", 0, 0.3755, 0.5079], ["Al", "4a", 0, 0.4471, 0.17]], "relaxed_in": "r²SCAN", "starting_structure": "a calculated one from the Alexandria database"}, "ground_state": {"method": "r²SCAN", "program": "our DFT code", "energy_above_hull_meV_per_atom": 29, "magnetic_order": "none"}, "notes_on_the_results": {"notes": ["Within 1.5 eV of the Fermi level the density of states, per eV and atom and averaged over about 0.1 eV, is highest (0.56) at −0.35 eV. It stays above half of that from −1.88 to +1.08 eV, which reaches beyond those 1.5 eV. Within 1.5 eV of the Fermi level it is lowest (0.16) at +1.40 eV."]}, "run_times": {"this_property": ["Our DFT code, r²SCAN single point with density of states (20 atoms, 486 k-points, 2,560-point k-mesh for the density of states): 4.2 min on 16 vCPUs (AMD EPYC)."]}}